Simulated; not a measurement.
{"formula": "Sr2SeCl2", "space_group": "R-3m", "property": "effective masses", "method": {"name": "r²SCAN+rVV10 without spin–orbit coupling or phonons, as the bare bands' conductivity masses, averaged over each edge's carriers at 300 K", "program": "The DFT code and BoltzTraP2 26.3.1", "known_error": "In our tests against HSE06 with spin–orbit coupling, r²SCAN's mean masses were 8% off for the electrons of 12 semiconductors and 13% off for the holes of nine, which were mostly too light."}, "notes": ["A carrier's mass is the harmonic mean over directions.", "The distance to the next band is the least at one k-point, among the states within 0.1 eV of the edge.", "Spin–orbit coupling splits a degenerate valence top, and can make the holes' density-of-states mass lighter.", "Values are capped at 50 mₑ. A heavier mass is only rough, and the interpolation's noise can make it far too light.", "Coordinates of k are in the reciprocal axes of the conventional cell.", "The remaining notes are on the crystal's structure and ground state.", "The gap in r²SCAN+rVV10 is typically 20 to 30% too narrow, by our tests."], "caution": "The crystal's structure or ground state is in some doubt; see the notes after the results.", "structure": {"cell": {"a": 4.411, "c": 27.538}, "sites": [["Sr", "6c", 0, 0, 0.3991], ["Se", "3a", 0, 0, 0], ["Cl", "6c", 0, 0, 0.2175]], "relaxed_in": "r²SCAN+rVV10", "starting_structure": "a calculated one from the Alexandria database"}, "values": {"electron_mass_mₑ": 0.66, "electron_masses_by_direction_mₑ": {"in the ab plane": 0.54, "along c": 1.2}, "electron_density_of_states_mass_mₑ": 1.6, "effective_density_of_conduction_states_at_300_K_per_cm3": 5.3e+19, "conduction_bottom_at": "zone-boundary point k = (0, 0.5, 1)", "distance_to_the_next_conduction_band_eV": 1.7, "hole_mass_mₑ": 2.0, "hole_masses_by_direction_mₑ": {"in the ab plane": 1.4, "along c": "over 50"}, "hole_density_of_states_mass_mₑ": 4.4, "effective_density_of_valence_states_at_300_K_per_cm3": 2.3e+20, "valence_top_at": "Γ", "distance_to_the_next_valence_band_eV": 0.0}, "ground_state": {"method": "r²SCAN+rVV10", "program": "dft", "energy_above_hull_meV_per_atom": 67, "magnetic_order": "none"}, "notes_on_the_results": {"notes": ["Holes, whose edge lies at Γ: 1.35 mₑ in the ab plane and 79 along c, with a harmonic mean of 2.01. Their density-of-states mass, with all bands and valleys, is 4.42 mₑ. Two bands meet at the edge, to within 5 meV.", "The remaining notes are on the crystal's structure and ground state.", "Another structure of this formula, one from Alexandria in space group P-3m1, lies 32 meV per atom below the crystal."]}, "run_times": {"this_property": ["r²SCAN+rVV10 single point with band energies, 3 runs (5 atoms, 50 k-points): from 8 s (bands at 52 k-points) to 16 s (bands at 205 k-points) on 4 vCPUs (Intel Xeon), summing to 33 s.", "r²SCAN+rVV10 single point with band energies, 3 runs (5 atoms, 50 k-points): from 6 s (bands at 250 k-points) to 8 s (bands at 320 k-points) on 16 vCPUs (Intel Xeon), summing to 21 s.", "BoltzTraP2, band interpolation and Boltzmann transport (5 atoms, 4 bands, 515 irreducible k-points): 31 s on 4 vCPUs (AMD EPYC).", "Together these used 9.9 vCPU-minutes."]}}